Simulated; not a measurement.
{"series": "dissociative adsorption, as the site changes (reaction: GeH₄(g) → GeH₃* + H*; crystal: Ge; face: (001)-2×1; cover of the other sites: none; site's atoms: Ge and Sn)", "what_changes": "the site", "about": "These values are gathered from the members' own records, and the series may have further members that aren't given here. A pair of members is compared in the methods that have both. The methods disagree on it if two put it in opposite orders, each by more than any stated margin, and it's otherwise too close to tell if one is within that margin. Signs are counted likewise. A percentage is null where the mean size is within the margin. Agreement between methods doesn't show that they're right.", "quantities": [{"quantity": "the adsorption energy, in eV", "methods_and_checks": ["Plane-wave PAW DFT on slabs in the DFT code, with no zero-point terms. A learned potential proposed the structures, r²SCAN+rVV10 converged them, and any other method is a single point on those. This sort of step missed our check against measurements. Against 3 measured activation energies of hydrides' and HCl's sticking on Si(001) and Ge(001), with zero-point terms added and the lowest of our mechanisms for each, r²SCAN+rVV10 was off by 0.33 eV on average (98% of their mean size), and too low in each. On the same structures the error was 0.26 eV (77%) in HSE06-D3(BJ), 0.21 eV (62%) in rev-vdW-DF2, 0.19 eV (57%) in RPBE. An apparent activation energy of sticking is only a rough measure of the saddle's energy from the gas. RPBE has no dispersion term, so can put a state that dispersion binds, as it does a large adsorbed molecule, far too high. The methods' agreement is therefore also counted without it."], "members": [{"member": "at neighbouring atoms of two dimers in one row (bare Ge and bare Sn)", "r²SCAN+rVV10": -0.39, "HSE06-D3(BJ)": -0.5, "rev-vdW-DF2": -0.3, "RPBE": 0.2}, {"member": "at the two atoms of one dimer (bare Ge and bare Sn)", "r²SCAN+rVV10": -0.42, "HSE06-D3(BJ)": -0.51, "rev-vdW-DF2": -0.29, "RPBE": 0.22}], "agreement": {"margin": 0.03, "all methods but RPBE": {"on_each_member's_sign": {"agree": 2, "disagree": 0}, "on_each_pair's_order": {"agree": 0, "disagree": 0, "too_close_to_tell": 1}}, "all methods": {"on_each_member's_sign": {"agree": 0, "disagree": 2}, "on_each_pair's_order": {"agree": 0, "disagree": 0, "too_close_to_tell": 1}}, "HSE06-D3(BJ) against r²SCAN+rVV10": {"on_each_member's_sign": {"agree": 2, "disagree": 0}, "on_each_pair's_order": {"agree": 0, "disagree": 0, "too_close_to_tell": 1}, "mean_difference": -0.1, "mean_absolute_difference_as_percent_of_the_mean_size": 24.7, "mean_absolute_difference_in_changes_between_members_as_percent_of_their_mean_size": null}, "rev-vdW-DF2 against r²SCAN+rVV10": {"on_each_member's_sign": {"agree": 2, "disagree": 0}, "on_each_pair's_order": {"agree": 0, "disagree": 0, "too_close_to_tell": 1}, "mean_difference": 0.11, "mean_absolute_difference_as_percent_of_the_mean_size": 27.2, "mean_absolute_difference_in_changes_between_members_as_percent_of_their_mean_size": null}, "RPBE against r²SCAN+rVV10": {"on_each_member's_sign": {"agree": 0, "disagree": 2}, "on_each_pair's_order": {"agree": 0, "disagree": 0, "too_close_to_tell": 1}, "mean_difference": 0.615, "mean_absolute_difference_as_percent_of_the_mean_size": 151.9, "mean_absolute_difference_in_changes_between_members_as_percent_of_their_mean_size": null}}}, {"quantity": "the reaction energy, in eV", "methods_and_checks": ["Plane-wave PAW DFT on slabs in the DFT code, with no zero-point terms. A learned potential proposed the structures, r²SCAN+rVV10 converged them, and any other method is a single point on those. This sort of step missed our check against measurements. Against 3 measured activation energies of hydrides' and HCl's sticking on Si(001) and Ge(001), with zero-point terms added and the lowest of our mechanisms for each, r²SCAN+rVV10 was off by 0.33 eV on average (98% of their mean size), and too low in each. On the same structures the error was 0.26 eV (77%) in HSE06-D3(BJ), 0.21 eV (62%) in rev-vdW-DF2, 0.19 eV (57%) in RPBE. An apparent activation energy of sticking is only a rough measure of the saddle's energy from the gas. RPBE has no dispersion term, so can put a state that dispersion binds, as it does a large adsorbed molecule, far too high. The methods' agreement is therefore also counted without it."], "members": [{"member": "at neighbouring atoms of two dimers in one row (bare Ge and bare Sn)", "r²SCAN+rVV10": -1.14, "HSE06-D3(BJ)": -1.17, "rev-vdW-DF2": -0.82, "RPBE": -0.5}, {"member": "at the two atoms of one dimer (bare Ge and bare Sn)", "r²SCAN+rVV10": -1.4, "HSE06-D3(BJ)": -1.47, "rev-vdW-DF2": -1.04, "RPBE": -0.73}], "agreement": {"margin": 0.03, "all methods but RPBE": {"on_each_member's_sign": {"agree": 2, "disagree": 0}, "on_each_pair's_order": {"agree": 1, "disagree": 0}}, "all methods": {"on_each_member's_sign": {"agree": 2, "disagree": 0}, "on_each_pair's_order": {"agree": 1, "disagree": 0}}, "HSE06-D3(BJ) against r²SCAN+rVV10": {"on_each_member's_sign": {"agree": 2, "disagree": 0}, "on_each_pair's_order": {"agree": 1, "disagree": 0}, "mean_difference": -0.05, "mean_absolute_difference_as_percent_of_the_mean_size": 3.9, "mean_absolute_difference_in_changes_between_members_as_percent_of_their_mean_size": 15.4}, "rev-vdW-DF2 against r²SCAN+rVV10": {"on_each_member's_sign": {"agree": 2, "disagree": 0}, "on_each_pair's_order": {"agree": 1, "disagree": 0}, "mean_difference": 0.34, "mean_absolute_difference_as_percent_of_the_mean_size": 26.8, "mean_absolute_difference_in_changes_between_members_as_percent_of_their_mean_size": 15.4}, "RPBE against r²SCAN+rVV10": {"on_each_member's_sign": {"agree": 2, "disagree": 0}, "on_each_pair's_order": {"agree": 1, "disagree": 0}, "mean_difference": 0.655, "mean_absolute_difference_as_percent_of_the_mean_size": 51.6, "mean_absolute_difference_in_changes_between_members_as_percent_of_their_mean_size": 11.5}}}]}